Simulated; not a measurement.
{"formula": "RbGaBr3", "space_group": "P2_1/c", "property": "Bader charges", "method": {"name": "r²SCAN+rVV10, with Bader's analysis of the density", "program": "our DFT code", "known_error": "In our tests on over 100 crystals, our DFT code's and VASP's mean charges of an element differed by 0.01 e in the median, and by about 0.3 e at most, in perchlorates, where our DFT code's match a calculation with all the electrons."}, "notes": ["A Bader charge is not an oxidation state: in a salt it's usually smaller, and in an alloy it also counts how the atoms share the space.", "Our own script averages the atoms' charges, and gives any maximum of the density on a bond between two like atoms of a non-metal or metalloid to those atoms.", "The remaining notes are on the crystal's structure and ground state.", "The gap of a halide in r²SCAN+rVV10 is typically 25 to 35% too narrow, by our tests."], "caution": "The crystal's structure or ground state is in some doubt; see the notes after the results.", "structure": {"cell": {"a": 7.347, "b": 8.823, "c": 12.738, "beta": 122.46}, "sites": [["Rb", "4e", 0.1907, 0.1262, 0.246], ["Ga", "4e", 0.1258, 0.5972, 0.0603], ["Br", "4e", 0.0664, 0.184, 0.9349], ["Br", "4e", 0.3178, 0.6894, 0.9703], ["Br", "4e", 0.372, 0.5184, 0.2693]], "relaxed_in": "r²SCAN+rVV10", "starting_structure": "a calculated one from the Alexandria database"}, "values": {"mean_charges_e": {"Rb": 0.86, "Ga": 0.96, "Br": -0.61}, "mean_basin_volumes_Å3": {"Rb": 28.8, "Ga": 16.0, "Br": 42.4}}, "ground_state": {"method": "r²SCAN+rVV10", "program": "our DFT code", "energy_above_hull_meV_per_atom": 0, "magnetic_order": "none"}, "notes_on_the_results": {"notes": ["The remaining notes are on the crystal's structure and ground state.", "Learned potentials relaxed some other structures of this formula and put them higher, and DFT didn't calculate them, so one may still be lower."]}, "run_times": {"this_property": ["Our DFT code, r²SCAN+rVV10 single point with Bader charges (20 atoms, 60 k-points): 26 s on 16 vCPUs (Intel Xeon)."]}}